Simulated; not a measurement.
{"formula": "Sc2InSn", "space_group": "P4/mmm", "property": "magnetic ordering temperature, exchange couplings and magnons", "method": {"name": "r²SCAN linear response, with a classical Monte Carlo", "program": "The DFT code and UppASD 6.0.2"}, "notes": ["The spins are turned slightly, with all the electrons free to relax, and the energy is mapped on E = −Σ J e·e over pairs of unit vectors, so a positive J favours parallel spins.", "The model leaves out anisotropy, which can hold a collinear order against a small gain.", "The Curie–Weiss temperature is much rougher than an ordering temperature, and can have the wrong sign where couplings compete.", "A coupling's neighbours are the number of such pairs that an atom of its first site has, on average.", "The values leave out spin–orbit coupling.", "The remaining notes are on the crystal's structure and ground state.", "r²SCAN can give a metal moments that are too large, or that the real one lacks, and can choose the wrong order."], "caution": "Some of these results are doubtful; see the notes after them.", "values": {"neel_temperature_K": null, "mean_field_temperature_K": null, "curie_weiss_temperature_K": 426, "model_keeps_the_order": false, "magnon_bandwidth_meV": null, "mean_spins_with_what_they_induce_μB": {"Sc": 0.63}, "chief_couplings": [{"pair": "Sc–Sc", "distance_Å": 3.2, "neighbours": 4, "spins": "parallel", "J_meV": 33.2}, {"pair": "Sc–Sc", "distance_Å": 4.53, "neighbours": 2, "spins": "parallel", "J_meV": -7.3}, {"pair": "Sc–Sc", "distance_Å": 4.53, "neighbours": 2, "spins": "parallel", "J_meV": -5.3}, {"pair": "Sc–Sc", "distance_Å": 5.42, "neighbours": 8, "spins": "opposed", "J_meV": 1.5}, {"pair": "Sc–Sc", "distance_Å": 6.29, "neighbours": 8, "spins": "opposed", "J_meV": -2.3}, {"pair": "Sc–Sc", "distance_Å": 6.4, "neighbours": 4, "spins": "parallel", "J_meV": 4.7}, {"pair": "Sc–Sc", "distance_Å": 7.16, "neighbours": 8, "spins": "parallel", "J_meV": -0.9}]}, "structure": {"cell": {"a": 4.527, "c": 4.368}, "sites": [["Sc", "2e", 0, 0.5, 0.5], ["In", "1a", 0, 0, 0], ["Sn", "1c", 0.5, 0.5, 0]], "relaxed_in": "r²SCAN", "starting_structure": "a calculated one from the Alexandria database"}, "ground_state": {"method": "r²SCAN", "program": "dft", "energy_above_hull_meV_per_atom": 61, "magnetic_order": "antiferromagnetic", "kind_of_order_is_decided_in_this_method": false}, "notes_on_the_results": {"notes": ["In this calculation it is a metal.", "All of one atom's couplings add up to: Sc +121 meV. In such a sum each counts as positive where it favours this order. The model fades them out between 12 and 24 Å, and each sum is of the faded ones, though the chief couplings are given whole. In the model, parallel spins lie 5.3 meV per spin above this order, with the structure held.", "Cooled in UppASD, the model ends in a spiral or canted state, 1.3 meV per spin below this order. That gain is 2.2% of the cooled state's energy. In that state the Sc–Sc pairs at 5.42 Å that are opposed in this order have a mean cosine of −0.22, and the Sc–Sc pairs at 6.29 Å that are opposed in this order have a mean cosine of −0.22.", "In a classical Monte Carlo (UppASD) the cooled state orders at 261 K, against 477 K in mean field. Since that state isn't the collinear order that was calculated, neither of its temperatures is given as a value. Couplings from small turns may not hold so far from the calculated order, so they suggest only that turning some spins would lower it. Moments this small change their size as they turn, which the model leaves out, so the temperatures may be wrong by a factor of two or more.", "The response is on a k-mesh of 486 points, with a smearing of 0.1 eV.", "A metal's distant couplings converge slowly. In our test on 142 metals of up to 16 atoms, by the force theorem, a k-mesh 1.5 times as fine, with the couplings faded out by 36 Å, changed the mean-field temperature by a median 1%. It changed those stiffnesses and magnon speeds that we would give as values by a median 3%, and one in ten by over 14%, and it reversed the order's stability against small turns in 9 of the metals.", "The remaining notes are on the crystal's structure and ground state.", "The magnetic order is undecided, since the lowest states are too close to rank with confidence."]}, "run_times": {"this_property": ["r²SCAN single point (8 atoms, 100 k-points, spin-polarised, light settings): 8 s on 4 vCPUs (AMD EPYC).", "r²SCAN single point with exchange couplings (8 atoms, 486 k-points, spin-polarised): 5.5 min on 8 vCPUs (Intel Xeon).", "UppASD, classical Heisenberg Monte Carlo temperature scan with the model's ground state (4 spins and 2,596 couplings per cell, supercells of some thousands of spins): 11 min on 4 vCPUs (AMD EPYC).", "Together these used 88 vCPU-minutes."]}}